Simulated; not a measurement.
{"formula": "ZnWO4", "space_group": "P2/c", "property": "a calculation that gave no result", "of": {"calculation": "a search for hops in a learned potential", "settings": {"ion": "O", "by": "interstitial"}}, "method": {"name": "a search for hops in a learned potential, for the crystal as relaxed in r²SCAN", "program": "UPET 0.3.1, and the DFT code"}, "notes": ["The remaining notes are on the crystal's structure and ground state.", "In a wide-gap oxide of Ti, V, Nb, Ta, Mo or W, the gap in r²SCAN is typically 0 to 15% below the measured edge of absorption, by our tests."], "caution": "The crystal's structure or ground state is in some doubt; see the notes after the results.", "structure": {"cell": {"a": 4.675, "b": 5.725, "c": 4.912, "beta": 90.57}, "sites": [["Zn", "2e", 0, 0.1797, 0.25], ["W", "2f", 0.5, 0.683, 0.25], ["O", "4g", 0.2438, 0.124, 0.5969], ["O", "4g", 0.2832, 0.394, 0.0635]], "relaxed_in": "r²SCAN", "starting_structure": "a measured one from the Crystallography Open Database"}, "ground_state": {"method": "r²SCAN", "program": "dft", "energy_above_hull_meV_per_atom": 0, "magnetic_order": "none"}, "notes_on_the_results": {"notes": ["No barrier is given for interstitial O, since the search in the learned potential failed to reach the saddle of a hop that may decide the barrier, and a second search, in PET-OMat, gave no sound path either. So DFT had no sound path to calculate. The search ran in the learned potential PET-MAD, in a supercell of 48 atoms that repeats every 8.8 Å, with the crystal's lattice held. The interstitial and its saddles were then relaxed again in a cell of 288 atoms (15.1 Å), whose energies are given. The potential has no notion of charge. The interstitial can rest in several forms. Form A is at (0.32, 0.03, 0.66), with 1 W at 1.99 Å, 1 Zn at 2.08 Å and 1 O at 1.45 Å. Form B, which is 0.01 eV lower, is at (0.17, 0.23, 0.56), with 1 W at 1.95 Å, 1 Zn at 1.96 Å and 1 O at 1.45 Å. Form C, which is 0.03 eV higher, is at (0.68, 0.14, 0.04), with 1 W at 1.99 Å, 1 Zn at 2.02 Å and 1 O at 1.44 Å. Form D, which is 0.24 eV higher, is at (0.44, 0.04, 0.53), with 1 W at 1.96 Å and 1 O at 1.47 Å. Energies are counted from the interstitial's lowest form. The interstitial's lowest hops are one from form A to form C, of 0.78 Å, with its saddle at 0.12 eV; one from form B to form D, of 1.08 Å, at 0.26 eV; one from form B to form C, of 0.78 Å, at 0.26 eV; one from form B to form A, of 2.39 Å, at 1.32 eV in the smaller cell; one from form B to form D, of 2.39 Å, at 1.32 eV in the smaller cell. A saddle that is given only for the smaller cell couldn't be followed into the larger. Of 40 candidate hops, 9 were followed to a saddle. As the potential relaxes them, without DFT, the hops that it followed to a saddle cross the crystal along [201] at 1.36 eV, which is at best an upper limit. That figure doesn't count as a value. Halfway along, and roughly relaxed by the potential in the smaller cell, 3 hops whose saddles weren't reached lie at 0.01 eV, 0.08 eV and 0.25 eV. The search broke down there, so that is no result. Every barrier, place, length and energy here, but the perfect crystal's, comes from structures that the learned potential relaxed and DFT didn't. Fixed settings of the search for hops, unless a run says otherwise: BFGS relaxes the defect's forms to 0.015 eV/Å or for 150 steps, whichever comes first. A band starts with 5 to 9 images between its ends, and has springs of 1 eV/Å² and the improved tangent. FIRE moves it to 0.3 eV/Å or for 25 steps, and then, with its top image climbing and looser limits for the others, to 0.04 eV/Å or for 80 steps. A band that passes a resting place is split there. A top image that hasn't settled is then moved on its own, by BFGS. A hop is given up if its ends relax to other places, if over 0.12 eV/Å is left on its top image, or if an atom jumps over 2.2 Å between images. In a larger cell BFGS relaxes each form and saddle to 0.01 eV/Å or for 110 steps, with a saddle kept from moving along its band. Any band still running 120 minutes into the search is stopped, and so is any relaxation at 180 minutes. Within one search, any second potential only recalculates the energies, with no atom moved, and its figures aren't given here.", "The remaining notes are on the crystal's structure and ground state.", "Learned potentials relaxed some other structures of this formula and put them higher, and DFT didn't calculate them, so one may still be lower."]}, "run_times": {"this_calculation": ["The learned potential PET-MAD, relaxations and nudged elastic bands for an interstitial's hops (49 atoms, at least 9 paths, minima and saddles relaxed again with 289 atoms): 58 min on 16 vCPUs (Intel Xeon).", "The learned potential PET-OMat, relaxations and nudged elastic bands for an interstitial's hops (49 atoms, at least 18 paths, minima and saddles relaxed again with 289 atoms): 39 min on 16 vCPUs (Intel Xeon).", "Together these used 26 vCPU-hours."]}}